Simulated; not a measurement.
{"formula": "PbZrO3", "space_group": "I4/mcm", "property": "surface energy and band edges", "of": {"face": "(0 0 1)", "terminations": ["PbO, with ZrO2 at 2.10 Å beneath it as cut", "ZrO2, with PbO at 2.10 Å beneath it as cut"]}, "method": {"name": "r²SCAN on a slab, with HSE06 for the band edges that are marked so", "program": "dft", "known_error": "In our tests on ten faces, ionisation energies were on average 0.4 eV off in HSE06 and 0.8 in r²SCAN, and up to 1.1 and 1.7 too low (MgO), and seven faces' affinities 0.3 and 0.4 eV off on average, and up to 0.9 and 1.2; the surface energy is untested."}, "notes": ["The cut breaks 11.9 Pb–O (2.64 Å) and 5.9 Zr–O (2.10 Å) bonds per nm², for the two new faces together.", "The slab's two sides differ, so its energy and stress are their means, and any pair of numbers is in the order of the terminations.", "The slab is bare and stoichiometric. A learned potential (PET-OMat) chose its cut and starting positions, from which r²SCAN relaxed it, with its middle held. A reconstruction may have been missed.", "The remaining notes are on the crystal's structure and ground state.", "The gap in r²SCAN is typically 20 to 30% too narrow, by our tests.", "With spin–orbit coupling a gap in r²SCAN is usually too narrow, so it needn't be nearer the real one than the gap without."], "caution": "Some of these results are doubtful; see the notes after them.", "values": {"mean_surface_energy_J_per_m2": 0.94, "ionisation_energy_eV": [5.63, 4.92], "electron_affinity_eV": [3.06, 2.35], "ionisation_energy_hse06_eV": [5.99, 5.29], "electron_affinity_hse06_eV": [2.87, 2.17], "mean_tensile_surface_stress_averaged_over_directions_N_per_m": 1.2, "outer_atoms_move_out_from_slab_middle_A": [{"Pb": -0.15, "O": -0.05}, {"Zr": -0.13, "O": -0.05}]}, "structure": {"cell": {"a": 5.807, "c": 8.388}, "sites": [["Pb", "4b", 0, 0.5, 0.25], ["Zr", "4c", 0, 0, 0], ["O", "4a", 0, 0, 0.25], ["O", "8h", 0.1956, 0.6956, 0]], "relaxed_in": "r²SCAN", "starting_structure": "a calculated one from the Open Quantum Materials Database", "slab": {"atoms": 50, "thickness_A": 21.0, "surface_cell": {"a": 5.81, "b": 5.81, "gamma": 90.0}}}, "ground_state": {"method": "r²SCAN", "program": "dft", "energy_above_hull_meV_per_atom": 56, "magnetic_order": "none"}, "notes_on_the_results": {"notes": ["Relaxed in a learned potential, the crystal itself gains a little by distorting, which may have lowered this surface energy by up to 0.09 J/m².", "The surface stress isn't converged with thickness: a thinner slab gives 1.5 N/m.", "The values leave out spin–orbit coupling, which takes the crystal's gap from 2.56 to 2.22 eV, and can move both band edges.", "The remaining notes are on the crystal's structure and ground state.", "Another structure of this formula, a measured one (COD 2003071) in space group Pbam, lies 22 meV per atom below the crystal."]}, "run_times": {"this_property": ["The learned potential PET-OMat, first guess at the structure, which DFT may not use (10 atoms): 13 s on 4 vCPUs (AMD EPYC).", "The learned potential PET-OMat, screening and relaxations of candidate slabs, 3 runs (at most 128 atoms): from 2.0 min (1 face) to 9.4 min (12 faces) on 16 vCPUs (AMD EPYC), summing to 14 min.", "r²SCAN single point, 7 runs (cell with vacuum): from 14 s (50 atoms, 16 k-points) to 38 s (100 atoms, 8 k-points) on 16 vCPUs (AMD EPYC), summing to 2.6 min.", "r²SCAN single point, 10 runs: from 8 s (10 atoms, 96 k-points) to 44 s (50 atoms, 16 k-points, cell with vacuum) on 4 vCPUs (AMD EPYC), summing to 3.4 min.", "r²SCAN relaxation in a fixed cell, 8 runs (cell with vacuum): from 11 s (30 atoms, 9 k-points, 7 steps) to 1.9 min (100 atoms, 6 k-points, 13 steps) on 16 vCPUs (AMD EPYC), summing to 4.7 min.", "r²SCAN single point with band energies, 4 runs (cell with vacuum): from 24 s (50 atoms, 16 k-points, bands at 17 k-points) to 2.1 min (100 atoms, 8 k-points, bands at 18 k-points) on 16 vCPUs (AMD EPYC), summing to 4.1 min.", "r²SCAN single point with band energies (10 atoms, 75 k-points, bands at 1 k-point): 6 s on 4 vCPUs (AMD EPYC).", "HSE06 single point with band energies (10 atoms, 75 k-points, bands at 3 k-points): 12 s on 16 vCPUs (AMD EPYC).", "HSE06 single point, 2 runs (30 atoms, 9 k-points, cell with vacuum): 35 to 37 s each on 16 vCPUs (AMD EPYC).", "Together these used 7.3 vCPU-hours.", "These runs were for 4 cuts of its faces together."]}}